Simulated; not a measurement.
{"formula": "UCuGe", "space_group": "P-6m2", "property": "magnetic ground state among collinear orders", "method": {"name": "r²SCAN", "program": "dft", "known_error": "On compounds of Ce, Yb and the actinides in our tests, it told rightly whether a magnet has a net moment or is an antiferromagnet in 29 of 41, and gave moments to 30 of 43 that have no magnetic order."}, "notes": ["The moments are spins alone, and a site's is that within a sphere whose radius is about 0.4 of its atom's shortest bond.", "The values with spin–orbit coupling rest on a further run, with no atom moved and the spins started along c. All the others leave it out.", "The polarisation is averaged over about 0.1 eV.", "A partly filled 5f shell has several states in r²SCAN, and a calculation can end in one that is up to 0.1 eV per atom above the lowest, with another gap and another ranking of the magnetic orders. In our tests, r²SCAN's volumes for metals with moments on uranium ran from 4% too small to 7% too large.", "The moments on uranium are the spins alone, without the orbital moment, which opposes the spin and is usually as large or larger. The real moments on uranium, and their order, may be quite different, and in many such metals they vanish.", "DFT can miss strong correlation in the 5f bands of uranium, so the real states at the Fermi level may be quite different.", "r²SCAN can give a metal moments that are too large, or that the real one lacks, and can choose the wrong order."], "caution": "Some of these results are doubtful; see the notes after them.", "values": {"magnetic_order": "ferromagnetic", "kind_of_order_is_decided_in_this_method": false, "net_moment_μB_per_formula_unit": 3.02, "magnetisation_T": 0.59, "site_moments_μB": {"U": 2.51, "Ge": -0.07}, "spin_polarisation_at_fermi_level_percent": 93, "with_spin_orbit": {"sizes_of_spin_moments_μB": {"U": 2.34}, "net_spin_moment_μB_per_formula_unit": 2.87}, "without_it_on_the_same_k_points": {"sizes_of_spin_moments_μB": {"U": 2.51}, "net_spin_moment_μB_per_formula_unit": 3.02}, "list_of_orders_from_another_structure_or_filling": [{"order": "spins opposed in none of the U–U pairs at 3.98 Å, 2/3 at 4.15 Å and 1/3 at 7.18 Å", "energy_meV_per_magnetic_atom": -88}, {"order": "spins opposed in none of the U–U pairs at 3.98 Å, 2/3 at 4.15 Å and 2/3 at 7.18 Å", "energy_meV_per_magnetic_atom": -80}, {"order": "spins opposed in all of the U–U pairs at 3.98 Å, 2/3 at 4.15 Å and 2/3 at 7.18 Å", "energy_meV_per_magnetic_atom": -24}, {"order": "spins opposed in all of the U–U pairs at 3.98 Å, 2/3 at 4.15 Å and 1/3 at 7.18 Å", "energy_meV_per_magnetic_atom": -4.9}, {"order": "parallel spins", "energy_meV_per_magnetic_atom": 0}]}, "structure": {"cell": {"a": 4.167, "c": 3.965}, "sites": [["U", "1a", 0, 0, 0], ["Cu", "1d", "1/3", "2/3", 0.5], ["Ge", "1f", "2/3", "1/3", 0.5]], "relaxed_in": "r²SCAN", "starting_structure": "a calculated one from the Materials Project"}, "ground_state": {"method": "r²SCAN", "program": "dft", "energy_above_hull_meV_per_atom": 0}, "notes_on_the_results": {"notes": ["By their coarse meshes of k-points, the list's energies can be several meV off.", "The magnetic order is undecided, since the lowest states are too close to rank with confidence. One of them has opposed spins and no net moment, and the values are for another.", "This is the lowest state found from seven collinear starts. The list's distances and energies, per U, are from rougher runs with fewer k-points, on the structure to which parallel spins first relaxed. With the two compared states relaxed and with the full k-points, the best other state lies 0.2 meV per U higher. The list leaves out further states, from +92 up.", "Parallel spins gain 100 meV per U by a distortion that changes the crystal's symmetry, to which an opposed order led, and the comparison allows for that. Much of that gain may come from another filling of the f orbitals, and not from the atoms' moves.", "A distortion to a lower symmetry strains the crystal by up to 0.7% and shifts atoms by up to 0.03 Å, which is averaged out in the structure that is given.", "The list is from before parallel spins gained 100 meV per U, so its differences hold much of that gain, and aren't couplings of the spins."]}}